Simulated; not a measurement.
{"formula": "CsAgMnCl6", "space_group": "P312", "property": "effective masses", "method": {"name": "r²SCAN+U+rVV10 without spin–orbit coupling or phonons, as the bare bands' conductivity masses, averaged over each edge's carriers at 300 K", "program": "The DFT code and BoltzTraP2 26.3.1", "known_error": "Our tests don't cover masses that fail their checks, or that are from a gap under 0.1 eV."}, "notes": ["These masses can depend strongly on the U, and with the same U two codes differed by a quarter in one of our tests. Real carriers in such a crystal may hop as small polarons, which are left out.", "The remaining notes are on the crystal's structure and ground state.", "r²SCAN+U+rVV10 can choose the wrong magnetic order, or give one to a crystal that really has none."], "caution": "Some of these results are doubtful; see the notes after them.", "structure": {"cell": {"a": 6.504, "c": 7.686}, "sites": [["Cs", "1a", 0, 0, 0], ["Ag", "1d", "1/3", "2/3", 0.5], ["Mn", "1f", "2/3", "1/3", 0.5], ["Cl", "6l", 0.3774, 0.0061, 0.6864]], "relaxed_in": "r²SCAN+U+rVV10 (U = 1.7 eV on Mn)", "starting_structure": "a calculated one from the Alexandria database"}, "values": {"electron_mass_mₑ": null, "hole_mass_mₑ": null}, "ground_state": {"method": "r²SCAN+U+rVV10", "program": "dft", "energy_above_hull_meV_per_atom": 109, "magnetic_order": "ferrimagnetic", "kind_of_order_is_decided_in_this_method": false}, "notes_on_the_results": {"notes": ["Carrier masses, by BoltzTraP2 on the DFT code's bands in r²SCAN+U+rVV10 without spin–orbit coupling, whose gap is 0.07 eV. They are averaged over the carriers in all of a band edge's valleys at 300 K, with one relaxation time. Below, k is in the reciprocal axes of the conventional cell. The figures in these notes are only a guide, and aren't given as values.", "Electrons, whose edge lies at a point near k = (0.67, −0.33, 0.06): 2.33 mₑ in the ab plane and 17.0 along c, with a harmonic mean of 3.27. Their density-of-states mass, that of one band with both spins which would hold as many carriers as all their valleys do, is 2.83 mₑ. At the edge's own wavevector, the next band of its spin lies 0.41 eV higher. Among the states within 0.1 eV of the edge, that vertical distance falls to about 0.23 eV. The other spin's edge lies about 4.16 eV higher.", "Holes, whose edge lies at a point near k = (0, 0, 0.04): 11.0 mₑ in the ab plane and 5.81 along c, with a harmonic mean of 8.49. Their density-of-states mass, that of one band with both spins which would hold as many carriers as all their valleys do, is 6.49 mₑ. At the edge's own wavevector, the next band of its spin lies 0.01 eV lower. Among the states within 0.1 eV of the edge, that vertical distance falls to zero. The other spin's edge lies about 0.38 eV lower.", "With a gap under 0.1 eV the masses are unsure, since a slight error in the levels could close it, or change a light mass greatly.", "The remaining notes are on the crystal's structure and ground state.", "The magnetic order is undecided, since the lowest states are too close to rank with confidence.", "The crystal has moments on Ag, which has no U, and in our tests on such compounds so narrow a gap in r²SCAN+U+rVV10 was typically a seventh of HSE06's."]}, "run_times": {"this_property": ["r²SCAN+U+rVV10 single point with band energies, 6 runs (9 atoms, 8×8×8 k-mesh, spin-polarised): from 19 s (bands at 2 k-points) to 92 s (bands at 192 k-points) on 16 vCPUs, summing to 4.7 min.", "BoltzTraP2, band interpolation and Boltzmann transport (9 atoms, 6 bands, 206 irreducible k-points): 4 s on 4 vCPUs (Intel Xeon).", "Together these used 75 vCPU-minutes."]}}